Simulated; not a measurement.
{"material": "amorphous Zr₆₆Al₃₄ oxide", "nominal_atomic_percent": {"Al": 12.01, "O": 64.66, "Zr": 23.32}, "how_its_cells_were_made": "The learned potential PET-MAD-S 1.6 cooled 6 melts of about 100 atoms (starting temperature 3500 to 3900 K) at 77 to 87 K/ps, with its pressure corrected to DFT's, to 45% of their starting temperature, and then to 300 K in a few ps. VASP, in r²SCAN+rVV10 without spin, then relaxed each glass's atoms and volume at 0 K. Springs kept the hot anions from pairing. So fast a quench leaves more disorder than a real glass has, and the composition may really crystallise or unmix.", "cell": "Number 6 of 6. One cell's values scatter about the glass's.", "atoms_in_the_cell": {"Al": 12, "O": 64, "Zr": 23}, "structure": {"method": "A learned potential's quench, last relaxed in r²SCAN+rVV10 by our DFT code.", "cubic_cell_side_angstrom": 10.525, "positions_angstrom": {"Al": [[10.26, 7.73, 1.4], [3.36, 4.66, 1.74], [4.36, 7.61, 3.03], [1.18, 6.1, 9.71], [4.13, 7.4, 0.28], [3.39, 1.87, 6.88], [5.02, 4.96, 7.43], [0.02, 0.51, 4.17], [1.92, 9.34, 2.29], [3.69, 9.66, 5.16], [2.42, 4.42, 7.88], [3.77, 5.02, 4.85]], "O": [[4.26, 6.74, 4.55], [6.11, 8.11, 3.58], [3.3, 5.77, 7.26], [0.93, 2.13, 3.96], [10.07, 2.35, 1.76], [5.32, 4.76, 5.73], [9.87, 0.98, 8.37], [4.8, 9.11, 6.46], [8.12, 6.45, 8.69], [7.75, 8.41, 0.1], [9.94, 8.99, 7.65], [0.18, 6.19, 0.64], [2.75, 0.47, 5.78], [4.71, 1.07, 0.24], [7.8, 5.86, 6.07], [5.77, 6.57, 0.13], [1.07, 7.84, 2.58], [8.84, 0.5, 3.58], [6.12, 2.28, 2.83], [1.92, 1.44, 7.94], [6.84, 10.32, 2.17], [7.03, 3.07, 0.3], [6.87, 1.75, 8.28], [3.92, 3.43, 7.98], [8.21, 3.65, 2.74], [8.89, 7.65, 2.5], [7.37, 0.64, 5.86], [3.05, 3.24, 5.39], [1.54, 1.59, 10.41], [10.38, 4.94, 3.55], [9.22, 3.43, 5.42], [7.26, 9.45, 8.34], [4.58, 3.94, 0.66], [2.18, 9.37, 8.42], [7.61, 8.42, 5.6], [1.75, 3.96, 1.82], [3.41, 1.4, 2.73], [9.01, 3.5, 8.04], [10.43, 8.96, 0.19], [8.52, 0.74, 0.21], [0.47, 9.42, 4.92], [2.4, 8.33, 6.05], [4.29, 4.21, 3.25], [5.5, 6.79, 7.48], [6.16, 4.39, 8.66], [1.02, 3.71, 7.09], [0.4, 6.46, 8.18], [2.04, 5.49, 4.71], [5.04, 1.74, 6.09], [4.97, 8.48, 1.51], [9.82, 3.82, 10.24], [6.79, 5.72, 3.4], [5.12, 0.04, 4.16], [3.62, 6.44, 1.81], [0.82, 0.08, 2.59], [3.2, 8.96, 3.52], [4.35, 0.95, 8.33], [1.72, 4.41, 9.46], [10.27, 1.07, 5.9], [2.77, 6.94, 9.73], [10.13, 6.62, 5.37], [2.88, 9.8, 0.93], [7.98, 5.45, 0.97], [4.62, 8.6, 9.35]], "Zr": [[6.28, 4.18, 1.96], [8.68, 1.94, 6.81], [2.9, 0.26, 9.62], [5.99, 0.19, 7.29], [7.23, 9.87, 4.24], [6.52, 7.72, 9.11], [5.39, 2.61, 9.51], [8.56, 5.02, 4.42], [4.83, 0.01, 1.93], [4.56, 2.2, 4.21], [0.9, 3.75, 5.04], [0.38, 2.72, 8.91], [7.12, 7.4, 1.72], [0.94, 10.21, 6.87], [6.2, 6.92, 5.39], [1.21, 7.44, 4.61], [9.95, 4.42, 1.63], [8.12, 1.56, 1.92], [8.02, 4.55, 9.5], [9.37, 7.12, 7.17], [3.44, 7.8, 7.78], [1.52, 1.91, 1.92], [9.07, 9.82, 9.58]]}}, "density": {"method": "The volume that VASP's r²SCAN+rVV10 gave after the learned potential's quench.", "known_error": "It was 4% from the measured density (root mean square) in 45 oxide glasses and dense films.", "g_per_cm3": 4.91}, "thermal_conductivity": {"method": "Calculated by the harmonic theory of Allen and Feldman, in r²SCAN+rVV10 without spin, by our plane-wave PAW DFT code. That relaxed the cell's atoms again at its volume, to 0.003 eV/Å, and found its force constants by perturbation theory, at 500 eV and Γ. They were interpolated to 4×4×4 wavevectors, with the long-ranged forces of the Born charges. A mode's diffusivity sums its couplings to the others by the heat flux, and we gave that sum's delta function a Gaussian's standard deviation of 1.3 meV, which is four spacings of the lower half of the modes. The modes have Bose–Einstein statistics, and the structure is frozen at every temperature. Anharmonicity, the long free paths of sound waves, any electrons' heat and a film's interfaces are left out.", "known_error": "It usually reads low, and it failed its check on films. For about 55 bulk oxide glasses at room temperature, it gave a median 0.8 of the measured value, and 0.65 to 1.1 for eight in ten. About a quarter of those were measured as diffusivities, which we multiplied by our own heat capacities. For 19 oxide and nitride films the median was 0.8 too, but that range was 0.5 to 1.6, and it predicted the changes between one laboratory's films no better than assuming none. In–Zn and In–Ga–Zn oxides read 0.45 to 0.75, and no oxide of Hf or Zr could be checked. Other temperatures are nearly unchecked, and the cold values can be much lower still, as Si₃N₄'s was at 100 K.", "at_300_k_w_per_m_k": 1.09, "along_x_y_and_z_at_300_k_w_per_m_k": [1.03, 1.05, 1.19], "by_temperature_w_per_m_k": {"100 K": 0.484, "150 K": 0.713, "200 K": 0.882, "250 K": 1.0, "300 K": 1.09, "400 K": 1.2, "500 K": 1.26, "600 K": 1.3}}, "dielectric_response": {"method": "Perturbation theory in r²SCAN+rVV10 by our DFT code, on a shifted 2×2×2 mesh, with the ions' part from the harmonic modes at Γ. One soft mode can dominate that part in a cell.", "known_error": "These weren't themselves checked against measurements. In 356 oxide cells both constants were a median 2% above those of a method in VASP, whose static constant erred by about 25% against measured oxides. That one was 1.6 to 1.8 times too high for five of nine films with much La or Zr, and only 0.4 to 0.6 of the four highest measured constants, those of Nb₂O₅, SrTa₂O₆, LaLuO₃ and a bismuth borate.", "electronic_dielectric_constant": 4.22, "static_dielectric_constant": 19.2, "mean_born_charges_e": {"Al": 3.01, "O": -2.39, "Zr": 5.07}}, "run_times": ["r²SCAN+rVV10 relaxation, perturbation theory with a field and Allen–Feldman sums in our DFT code (99 atoms): 304 s on 16 vCPUs (AMD EPYC)."]}